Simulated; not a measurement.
{"material": "RhTe on F-terminated diamond(111)", "family": "contacts to diamond", "design": {"semiconductor": "diamond", "face": "(111)", "contact": "RhTe", "termination": "F"}, "name": "RhTe on F-terminated diamond(111)", "semiconductor": "diamond", "semiconductor_face": "(111)", "contact": "RhTe", "contact_structure": "relaxed from COD 4124647", "contact_space_group": "P6_3/mmc", "spin": "none, so any magnetic order is left out", "terminating_element": "F", "segregated_element": null, "method": "Periodic cells of alternating semiconductor and contact, each with two interfaces and its own orientation of the contact, which takes the strain. The learned potential PET-MAD chose each cell's endings and arrangement. Our DFT code then relaxed all but the semiconductor's middle in r²SCAN (PAW, 480 eV). A barrier joins r²SCAN's Fermi level to the bulk's HSE06 band edges through the electrostatic potential in that middle, with spin–orbit coupling in the valence edge. It and the interface energy are means of the cell's two interfaces. The interface energy is against the bulk semiconductor and the strained contact, whose strain energy is the learned potential's, at the chemical potentials given, which are in the middle of any range that is left free, and against the pure element for any added atoms. That with no reservoir has each cell at the potentials that favour it least, of those that the two crystals allow. A relaxation has settled once its forces are under 0.12 eV/Å and the next step promises under 0.03 eV, or once they are under 0.35 eV/Å and two steps have gained under 0.03 eV.", "check_against_measurements": {"summary": "This method failed its comparison with measurements on such contacts. Against published hole barriers of 38 contacts on bare or terminated diamond, it was 0.62 eV off (root mean square), and 0.31 eV too high on average. The difference between two contacts or terminations was 0.66 eV off, which ties with the 0.67 eV of predicting none. Compounds and interface energies are unchecked. That comparison came before terminated faces were made to keep their order, and a rerun of most of those cases was no better. The calculated gap is 5.30 eV, against a measured 5.47 (as quoted by Baumann and Nemanich, Journal of Applied Physics 83, 2072, 1998). So these values are this method's, and aren't known to be a real contact's.", "properties": {}}, "notes": ["the interface energy includes the added atoms' binding, against their own gas or crystal, so it can be negative", "every interface is clean and at 0 K; the search lets the outer 3 to 4 Å of each crystal mix, which for a reactive metal can take up most or all of the contact, as that may be only 11 Å thick", "the search is short and can miss the lowest arrangement, and the barriers have no image lowering or band bending", "the k-mesh is shifted to leave out the zone's centre, so states at a band's very edge aren't sampled; a negative barrier means that the Fermi level lies in the band, and its size is rough", "VASP supplied the band edges' small steps from the k-mesh to the true extrema, and the spin–orbit shift", "each face has one terminating atom for each of its outer atoms, and the search favoured arrangements that keep that layer on it under the contact"], "electron_barrier_eV": 1.3, "hole_barrier_eV": 4.0, "hse06_band_gap_eV": 5.3, "interface_energy_J_per_m2": -6.05, "interface_energy_with_no_reservoir_J_per_m2": -5.83, "values_are": "means over the cells", "cells_without_a_result": 0, "barrier_standard_error_eV": 0.16, "barrier_standard_error_is": "from the 0.23 eV by which such a contact's cells usually scatter", "chemical_potentials_against_the_elements_eV": {"C": 0.0, "Rh": -0.34, "Te": -0.34}, "cells": [{"contact_face": "(0001)", "contact_strains_percent": [-4.4, -4.4], "area_angstrom2": 38.4, "formula": "C154F14Rh15Te18", "electron_barrier_eV": 1.35, "hole_barrier_eV": 3.94, "interface_energy_J_per_m2": -6.0, "k_mesh": [6, 6, 1], "largest_force_eV_per_angstrom": 0.144, "relaxation_settled": true, "thickest_mixed_layer_angstrom": 0.0, "contact_atoms": 33, "contact_atoms_over_3.6_angstrom_from_the_semiconductors": 33, "structure_from_the_learned_potential": {"lattice_angstrom": [[-1.259, 6.541, 0.0], [-5.035, -4.361, 0.0], [-2.397, -4.942, 45.352]], "species": ["Te", "Te", "Te", "Rh", "Rh", "Rh", "Te", "Te", "Te", "F", "F", "F", "F", "F", "F", "F", "C", "C", "C", "C", "C", "C", "C", "C", "C", "C", "C", "C", "C", "C", "C", "C", "C", "C", "C", "C", "C", "C", "C", "C", "C", "C", "C", "C", "C", "C", "C", "C", "C", "C", "C", "C", "C", "C", "C", "C", "C", "C", "C", "C", "C", "C", "C", "C", "C", "C", "C", "C", "C", "C", "C", "C", "C", "C", "C", "C", "C", "C", "C", "C", "C", "C", "C", "C", "C", "C", "C", "C", "C", "C", "C", "C", "C", "C", "C", "C", "C", "C", "C", "C", "C", "C", "C", "C", "C", "C", "C", "C", "C", "C", "C", "C", "C", "C", "C", "C", "C", "C", "C", "C", "C", "C", "C", "C", "C", "C", "C", "C", "C", "C", "C", "C", "C", "C", "C", "C", "C", "C", "C", "C", "C", "C", "C", "C", "C", "C", "C", "C", "C", "C", "C", "C", "C", "C", "C", "C", "C", "C", "C", "C", "C", "C", "C", "C", "C", "C", "C", "C", "C", "C", "F", "F", "F", "F", "F", "F", "F", "Te", "Te", "Te", "Rh", "Rh", "Rh", "Te", "Te", "Te", "Rh", "Rh", "Rh", "Te", "Te", "Te", "Rh", "Rh", "Rh", "Te", "Te", "Te", "Rh", "Rh", "Rh"], "cartesian_positions_angstrom": [[-2.095, 3.427, -18.158], [-5.87, 2.7, -18.158], [-3.354, -0.207, -18.157], [-1.675, 1.244, -16.525], [-5.455, 0.515, -16.524], [-4.195, 4.151, -16.522], [-2.516, 5.609, -15.119], [-5.035, -1.66, -15.121], [-3.775, 1.969, -15.134], [-6.299, 2.189, -11.883], [-1.261, 2.184, -11.883], [-2.521, -0.002, -11.885], [-2.524, 4.357, -11.878], [-3.784, -2.184, -11.875], [-5.05, 0.01, -11.878], [-3.784, 2.175, -11.876], [-6.305, 2.18, -10.511], [-2.528, 4.363, -10.508], [-1.266, 2.174, -10.512], [-2.525, 0.003, -10.513], [-3.787, -2.182, -10.505], [-5.046, 0.001, -10.508], [-3.786, 2.186, -10.504], [-1.268, 5.09, -10.006], [-5.049, 2.907, -10.009], [-1.267, 0.726, -10.006], [-2.527, -1.45, -10.014], [-5.044, -1.456, -10.012], [-3.784, 0.731, -10.011], [-2.52, 2.908, -10.009], [-5.04, 2.906, -8.463], [-1.263, 5.088, -8.46], [-1.262, 0.726, -8.461], [-2.521, -1.453, -8.468], [-5.035, -1.454, -8.465], [-2.518, 2.909, -8.464], [-3.781, 0.726, -8.466], [-5.039, 1.451, -7.951], [-2.523, 1.454, -7.953], [-1.26, 3.632, -7.95], [-1.261, -0.727, -7.95], [-3.78, 3.634, -7.95], [-5.04, -2.906, -7.951], [-3.778, -0.726, -7.952], [-5.038, 1.454, -6.414], [-3.779, 3.636, -6.411], [-1.258, 3.633, -6.413], [-5.034, -2.909, -6.41], [-1.259, -0.727, -6.409], [-2.521, 1.457, -6.417], [-3.776, -0.729, -6.414], [-6.296, 2.179, -5.894], [-1.26, 2.179, -5.9], [-2.519, 4.357, -5.902], [-2.52, 0.002, -5.901], [-5.035, -0.0, -5.9], [-3.779, 2.181, -5.904], [-3.777, -2.181, -5.897], [-6.297, 2.181, -4.356], [-2.522, 0.002, -4.364], [-1.26, 2.177, -4.364], [-3.778, -2.178, -4.36], [-2.521, 4.362, -4.364], [-3.782, 2.18, -4.367], [-5.038, -0.005, -4.363], [-5.037, -1.457, -3.847], [-1.262, 5.086, -3.852], [-3.782, 0.726, -3.85], [-5.037, 2.911, -3.849], [-1.263, 0.726, -3.847], [-2.521, 2.906, -3.852], [-2.519, -1.451, -3.848], [-5.036, -1.454, -2.313], [-1.259, 5.088, -2.313], [-3.777, 0.727, -2.313], [-5.036, 2.907, -2.313], [-1.259, 0.727, -2.313], [-2.518, 2.907, -2.313], [-2.518, -1.454, -2.313], [-3.777, -0.727, -1.799], [-5.036, 1.454, -1.799], [-2.518, 1.454, -1.799], [-3.777, 3.634, -1.799], [-5.036, -2.907, -1.799], [-1.259, 3.634, -1.799], [-1.259, -0.727, -1.799], [-3.777, -0.727, -0.257], [-5.036, 1.454, -0.257], [-2.518, 1.454, -0.257], [-3.777, 3.634, -0.257], [-5.036, -2.907, -0.257], [-1.259, 3.634, -0.257], [-1.259, -0.727, -0.257], [-2.518, 0.0, 0.257], [-3.777, 2.18, 0.257], [-1.259, 2.18, 0.257], [-2.518, 4.361, 0.257], [-3.777, -2.18, 0.257], [-5.036, 0.0, 0.257], [-1.259, 6.541, 0.257], [-2.518, 0.0, 1.799], [-3.777, 2.18, 1.799], [-1.259, 2.18, 1.799], [-2.518, 4.361, 1.799], [-3.777, -2.18, 1.799], [-5.036, 0.0, 1.799], [-1.259, 6.541, 1.799], [-1.259, 0.727, 2.313], [-2.518, 2.907, 2.313], [-5.036, -1.454, 2.313], [-1.259, 5.088, 2.313], [-2.518, -1.454, 2.313], [-3.777, 0.727, 2.313], [-5.036, 2.907, 2.313], [-1.258, 0.731, 3.848], [-2.516, 2.911, 3.847], [-5.033, -1.451, 3.851], [-1.256, 5.092, 3.85], [-2.518, -1.45, 3.852], [-3.77, 0.73, 3.848], [-5.032, 2.91, 3.851], [-3.776, -0.724, 4.366], [-1.257, 3.636, 4.362], [-3.773, 3.638, 4.367], [-2.514, 1.46, 4.363], [-5.03, 1.455, 4.362], [-1.257, -0.725, 4.364], [-5.033, -2.904, 4.362], [-1.259, 3.635, 5.902], [-3.778, -0.726, 5.902], [-3.775, 3.637, 5.903], [-5.035, 1.45, 5.905], [-2.516, 1.454, 5.9], [-1.262, -0.727, 5.903], [-5.034, -2.905, 5.9], [-5.034, -0.002, 6.42], [-2.52, 0.0, 6.418], [-2.516, 4.362, 6.418], [-3.774, -2.178, 6.417], [-3.776, 2.183, 6.416], [-1.258, 2.183, 6.416], [-1.26, 6.543, 6.414], [-2.516, 4.358, 7.957], [-5.038, 0.0, 7.958], [-2.519, 0.0, 7.954], [-3.774, -2.179, 7.956], [-1.261, 2.177, 7.955], [0.0, 0.0, 7.956], [-3.776, 2.181, 7.956], [-2.514, -1.455, 8.467], [-3.778, 0.727, 8.465], [-1.259, 5.087, 8.468], [-5.04, -1.454, 8.47], [-5.038, 2.906, 8.47], [-1.261, 0.725, 8.466], [-2.518, 2.906, 8.471], [-2.514, -1.451, 10.01], [-3.771, 0.727, 10.01], [-1.254, 5.093, 10.013], [-5.032, -1.451, 10.015], [-2.516, 2.914, 10.017], [-1.255, 0.73, 10.008], [-5.034, 2.913, 10.016], [-3.771, -0.727, 10.509], [-1.258, -0.723, 10.506], [-3.776, 3.642, 10.513], [-1.255, 3.637, 10.512], [-2.511, 1.458, 10.508], [-5.038, -2.902, 10.51], [-5.027, 1.458, 10.508], [-3.767, -0.723, 11.874], [-3.773, 3.642, 11.881], [-1.268, -0.717, 11.876], [-1.252, 3.636, 11.886], [-2.504, 1.443, 11.882], [-5.022, 1.45, 11.883], [-5.046, -2.91, 11.877], [-1.967, 5.761, 15.139], [-4.49, -1.51, 15.137], [-3.233, 2.126, 15.133], [-2.81, -0.055, 16.528], [-1.552, 3.579, 16.529], [-5.328, 2.853, 16.536], [-3.649, 4.305, 18.163], [-1.134, 1.397, 18.163], [-4.909, 0.669, 18.162], [-2.812, -0.058, 19.663], [-5.329, 2.849, 19.662], [-1.552, 3.576, 19.662], [-1.973, 5.756, 21.164], [-3.232, 2.122, 21.164], [-4.491, -1.513, 21.164], [-2.814, -0.062, 22.68], [-5.331, 2.845, 22.68], [-1.555, 3.572, 22.68], [-3.653, 4.3, 24.192], [-4.912, 0.666, 24.191], [-1.135, 1.393, 24.191], [-2.813, -0.062, 25.695], [-5.33, 2.845, 25.695], [-1.554, 3.572, 25.695]]}, "structure_relaxed_in_r2scan": {"lattice_angstrom": [[-1.259, 6.541, 0.0], [-5.035, -4.361, 0.0], [-2.359, -4.957, 45.577]], "species": ["Te", "Te", "Te", "Rh", "Rh", "Rh", "Te", "Te", "Te", "F", "F", "F", "F", "F", "F", "F", "C", "C", "C", "C", "C", "C", "C", "C", "C", "C", "C", "C", "C", "C", "C", "C", "C", "C", "C", "C", "C", "C", "C", "C", "C", "C", "C", "C", "C", "C", "C", "C", "C", "C", "C", "C", "C", "C", "C", "C", "C", "C", "C", "C", "C", "C", "C", "C", "C", "C", "C", "C", "C", "C", "C", "C", "C", "C", "C", "C", "C", "C", "C", "C", "C", "C", "C", "C", "C", "C", "C", "C", "C", "C", "C", "C", "C", "C", "C", "C", "C", "C", "C", "C", "C", "C", "C", "C", "C", "C", "C", "C", "C", "C", "C", "C", "C", "C", "C", "C", "C", "C", "C", "C", "C", "C", "C", "C", "C", "C", "C", "C", "C", "C", "C", "C", "C", "C", "C", "C", "C", "C", "C", "C", "C", "C", "C", "C", "C", "C", "C", "C", "C", "C", "C", "C", "C", "C", "C", "C", "C", "C", "C", "C", "C", "C", "C", "C", "C", "C", "C", "C", "C", "C", "F", "F", "F", "F", "F", "F", "F", "Te", "Te", "Te", "Rh", "Rh", "Rh", "Te", "Te", "Te", "Rh", "Rh", "Rh", "Te", "Te", "Te", "Rh", "Rh", "Rh", "Te", "Te", "Te", "Rh", "Rh", "Rh"], "cartesian_positions_angstrom": [[-2.097, 3.428, -18.299], [-5.873, 2.701, -18.298], [-3.356, -0.206, -18.298], [-1.668, 1.244, -16.771], [-5.446, 0.517, -16.771], [-4.187, 4.152, -16.771], [-2.522, 5.611, -15.363], [-5.041, -1.658, -15.363], [-3.781, 1.976, -15.365], [-6.301, 2.181, -11.886], [-1.264, 2.182, -11.885], [-2.524, -0.002, -11.886], [-2.524, 4.362, -11.886], [-3.779, -2.178, -11.887], [-5.038, 0.002, -11.888], [-3.788, 2.186, -11.882], [-6.301, 2.182, -10.526], [-2.525, 4.361, -10.525], [-1.266, 2.182, -10.524], [-2.524, 0.001, -10.525], [-3.782, -2.179, -10.527], [-5.042, 0.002, -10.527], [-3.784, 2.183, -10.523], [-1.265, 5.088, -10.024], [-5.042, 2.91, -10.022], [-1.265, 0.729, -10.022], [-2.524, -1.453, -10.023], [-5.041, -1.453, -10.023], [-3.783, 0.728, -10.023], [-2.525, 2.908, -10.02], [-5.042, 2.909, -8.478], [-1.266, 5.088, -8.479], [-1.265, 0.729, -8.477], [-2.524, -1.452, -8.478], [-5.041, -1.453, -8.478], [-2.524, 2.908, -8.476], [-3.782, 0.727, -8.477], [-5.041, 1.455, -7.965], [-2.523, 1.454, -7.964], [-1.264, 3.634, -7.964], [-1.265, -0.725, -7.965], [-3.783, 3.636, -7.964], [-5.04, -2.906, -7.964], [-3.782, -0.727, -7.964], [-5.039, 1.455, -6.422], [-3.781, 3.636, -6.421], [-1.263, 3.635, -6.42], [-5.04, -2.905, -6.423], [-1.264, -0.725, -6.422], [-2.522, 1.455, -6.422], [-3.781, -0.726, -6.422], [-6.298, 2.183, -5.909], [-1.262, 2.18, -5.908], [-2.521, 4.364, -5.908], [-2.522, 0.002, -5.909], [-5.038, 0.001, -5.908], [-3.779, 2.182, -5.908], [-3.782, -2.18, -5.909], [-6.298, 2.181, -4.37], [-2.521, 0.001, -4.369], [-1.262, 2.181, -4.368], [-3.78, -2.18, -4.37], [-2.521, 4.362, -4.368], [-3.78, 2.181, -4.368], [-5.038, 0.001, -4.368], [-5.038, -1.453, -3.854], [-1.262, 5.089, -3.853], [-3.778, 0.727, -3.853], [-5.039, 2.908, -3.855], [-1.262, 0.727, -3.855], [-2.52, 2.908, -3.854], [-2.521, -1.453, -3.855], [-5.036, -1.454, -2.313], [-1.259, 5.088, -2.313], [-3.777, 0.727, -2.313], [-5.036, 2.907, -2.313], [-1.259, 0.727, -2.313], [-2.518, 2.907, -2.313], [-2.518, -1.454, -2.313], [-3.777, -0.727, -1.799], [-5.036, 1.454, -1.799], [-2.518, 1.454, -1.799], [-3.777, 3.634, -1.799], [-5.036, -2.907, -1.799], [-1.259, 3.634, -1.799], [-1.259, -0.727, -1.799], [-3.777, -0.727, -0.257], [-5.036, 1.454, -0.257], [-2.518, 1.454, -0.257], [-3.777, 3.634, -0.257], [-5.036, -2.907, -0.257], [-1.259, 3.634, -0.257], [-1.259, -0.727, -0.257], [-2.518, 0.0, 0.257], [-3.777, 2.18, 0.257], [-1.259, 2.18, 0.257], [-2.518, 4.361, 0.257], [-3.777, -2.18, 0.257], [-5.036, 0.0, 0.257], [-1.259, 6.541, 0.257], [-2.518, 0.0, 1.799], [-3.777, 2.18, 1.799], [-1.259, 2.18, 1.799], [-2.518, 4.361, 1.799], [-3.777, -2.18, 1.799], [-5.036, 0.0, 1.799], [-1.259, 6.541, 1.799], [-1.259, 0.727, 2.313], [-2.518, 2.907, 2.313], [-5.036, -1.454, 2.313], [-1.259, 5.088, 2.313], [-2.518, -1.454, 2.313], [-3.777, 0.727, 2.313], [-5.036, 2.907, 2.313], [-1.257, 0.729, 3.855], [-2.517, 2.909, 3.853], [-5.033, -1.453, 3.854], [-1.258, 5.089, 3.852], [-2.516, -1.452, 3.854], [-3.776, 0.728, 3.854], [-5.034, 2.909, 3.856], [-3.774, -0.725, 4.368], [-1.258, 3.635, 4.366], [-3.774, 3.636, 4.368], [-2.516, 1.456, 4.367], [-5.034, 1.454, 4.368], [-1.256, -0.725, 4.366], [-5.034, -2.906, 4.369], [-1.256, 3.635, 5.905], [-3.775, -0.727, 5.907], [-3.777, 3.635, 5.906], [-5.035, 1.455, 5.908], [-2.517, 1.457, 5.907], [-1.255, -0.724, 5.906], [-5.034, -2.907, 5.907], [-5.033, -0.0, 6.421], [-2.516, 0.002, 6.42], [-2.516, 4.361, 6.418], [-3.776, -2.181, 6.419], [-3.776, 2.182, 6.42], [-1.256, 2.181, 6.419], [-1.255, 6.544, 6.423], [-2.514, 4.362, 7.96], [-5.03, 0.002, 7.962], [-2.515, 0.004, 7.964], [-3.776, -2.178, 7.961], [-1.256, 2.183, 7.962], [0.005, 0.002, 7.962], [-3.774, 2.183, 7.961], [-2.513, -1.453, 8.476], [-3.774, 0.731, 8.477], [-1.254, 5.089, 8.475], [-5.032, -1.45, 8.477], [-5.032, 2.909, 8.475], [-1.252, 0.728, 8.475], [-2.515, 2.909, 8.474], [-2.516, -1.452, 10.021], [-3.773, 0.73, 10.022], [-1.256, 5.09, 10.02], [-5.029, -1.451, 10.022], [-2.512, 2.909, 10.02], [-1.254, 0.729, 10.019], [-5.031, 2.909, 10.019], [-3.771, -0.723, 10.526], [-1.257, -0.725, 10.522], [-3.773, 3.635, 10.521], [-1.253, 3.636, 10.526], [-2.512, 1.454, 10.525], [-5.03, -2.907, 10.522], [-5.032, 1.457, 10.526], [-3.771, -0.717, 11.885], [-3.771, 3.638, 11.881], [-1.261, -0.724, 11.882], [-1.254, 3.639, 11.888], [-2.511, 1.454, 11.887], [-5.03, 1.456, 11.888], [-5.033, -2.909, 11.881], [-1.984, 5.755, 15.259], [-4.504, -1.514, 15.257], [-3.246, 2.122, 15.256], [-2.84, -0.054, 16.661], [-1.581, 3.579, 16.663], [-5.357, 2.854, 16.664], [-3.67, 4.305, 18.186], [-1.153, 1.397, 18.185], [-4.929, 0.67, 18.185], [-2.827, -0.058, 19.7], [-5.345, 2.849, 19.7], [-1.568, 3.576, 19.7], [-1.968, 5.75, 21.218], [-3.227, 2.116, 21.218], [-4.486, -1.518, 21.217], [-2.804, -0.066, 22.727], [-5.322, 2.842, 22.728], [-1.546, 3.568, 22.728], [-3.64, 4.294, 24.24], [-4.899, 0.66, 24.24], [-1.123, 1.387, 24.24], [-2.781, -0.074, 25.758], [-5.299, 2.833, 25.758], [-1.522, 3.56, 25.758]]}}, {"contact_face": "(0001)", "contact_strains_percent": [-6.1, -6.1], "area_angstrom2": 49.4, "formula": "C198F18Rh20Te24", "electron_barrier_eV": 1.25, "hole_barrier_eV": 4.05, "interface_energy_J_per_m2": -6.09, "k_mesh": [4, 4, 1], "largest_force_eV_per_angstrom": 0.226, "relaxation_settled": true, "thickest_mixed_layer_angstrom": 0.0, "contact_atoms": 44, "contact_atoms_over_3.6_angstrom_from_the_semiconductors": 44, "structure_from_the_learned_potential": {"lattice_angstrom": [[7.553, 0.0, 0.0], [-3.777, 6.541, 0.0], [-1.67, -0.244, 45.798]], "species": ["Te", "Te", "Te", "Te", "Rh", "Rh", "Rh", "Rh", "Te", "Te", "Te", "Te", "F", "F", "F", "F", "F", "F", "F", "F", "F", "C", "C", "C", "C", "C", "C", "C", "C", "C", "C", "C", "C", "C", "C", "C", "C", "C", "C", "C", "C", "C", "C", "C", "C", "C", "C", "C", "C", "C", "C", "C", "C", "C", "C", "C", "C", "C", "C", "C", "C", "C", "C", "C", "C", "C", "C", "C", "C", "C", "C", "C", "C", "C", "C", "C", "C", "C", "C", "C", "C", "C", "C", "C", "C", "C", "C", "C", "C", "C", "C", "C", "C", "C", "C", "C", "C", "C", "C", "C", "C", "C", "C", "C", "C", "C", "C", "C", "C", "C", "C", "C", "C", "C", "C", "C", "C", "C", "C", "C", "C", "C", "C", "C", "C", "C", "C", "C", "C", "C", "C", "C", "C", "C", "C", "C", "C", "C", "C", "C", "C", "C", "C", "C", "C", "C", "C", "C", "C", "C", "C", "C", "C", "C", "C", "C", "C", "C", "C", "C", "C", "C", "C", "C", "C", "C", "C", "C", "C", "C", "C", "C", "C", "C", "C", "C", "C", "C", "C", "C", "C", "C", "C", "C", "C", "C", "C", "C", "C", "C", "C", "C", "C", "C", "C", "C", "C", "C", "C", "C", "C", "C", "C", "C", "C", "C", "C", "C", "C", "C", "C", "C", "C", "C", "C", "C", "C", "C", "C", "F", "F", "F", "F", "F", "F", "F", "F", "F", "Te", "Te", "Te", "Te", "Rh", "Rh", "Rh", "Rh", "Te", "Te", "Te", "Te", "Rh", "Rh", "Rh", "Rh", "Te", "Te", "Te", "Te", "Rh", "Rh", "Rh", "Rh", "Te", "Te", "Te", "Te", "Rh", "Rh", "Rh", "Rh"], "cartesian_positions_angstrom": [[0.976, 4.946, -18.225], [2.863, 1.674, -18.227], [-2.802, 4.947, -18.223], [-0.912, 1.673, -18.223], [-0.915, 6.033, -16.529], [4.747, 2.761, -16.534], [0.974, 2.762, -16.529], [2.859, 6.031, -16.524], [0.974, 0.584, -15.11], [-0.918, 3.854, -15.113], [4.748, 0.587, -15.108], [2.863, 3.852, -15.108], [-1.26, 6.55, -11.886], [3.764, 6.538, -11.884], [3.773, 2.174, -11.882], [-2.52, 4.357, -11.883], [2.508, 4.363, -11.878], [0.0, 4.362, -11.889], [1.25, 2.18, -11.886], [6.287, 2.179, -11.888], [5.028, 0.003, -11.878], [2.517, 0.005, -10.516], [-3.779, 6.544, -10.512], [2.516, 4.366, -10.507], [3.774, 2.183, -10.513], [-2.518, 4.364, -10.513], [0.0, 4.364, -10.518], [1.259, 2.186, -10.514], [5.034, 0.004, -10.509], [6.293, 2.186, -10.516], [1.257, 0.731, -10.016], [3.777, 5.091, -10.011], [-1.259, 5.092, -10.015], [3.776, 0.73, -10.013], [5.033, 2.91, -10.018], [6.294, 0.733, -10.015], [2.517, 2.911, -10.012], [-0.001, 2.91, -10.014], [1.256, 5.092, -10.008], [-1.261, 5.089, -8.472], [5.034, 2.908, -8.476], [3.775, 5.088, -8.468], [1.257, 0.729, -8.473], [3.774, 0.728, -8.471], [6.292, 0.728, -8.472], [-0.001, 2.909, -8.471], [2.514, 2.908, -8.47], [1.256, 5.088, -8.468], [2.516, 1.454, -7.955], [5.033, 1.456, -7.956], [-1.261, 3.635, -7.958], [2.515, 5.816, -7.958], [3.775, 3.633, -7.954], [-0.002, 5.816, -7.958], [-2.519, 5.816, -7.957], [-0.003, 1.455, -7.957], [1.257, 3.636, -7.955], [2.515, 1.454, -6.416], [3.775, 3.637, -6.414], [-1.258, 3.636, -6.418], [-2.521, 5.816, -6.417], [5.034, 1.454, -6.416], [-0.003, 5.817, -6.418], [-0.0, 1.454, -6.418], [2.519, 5.816, -6.42], [1.257, 3.632, -6.416], [5.036, 4.362, -5.904], [1.257, 2.179, -5.902], [2.514, 4.363, -5.904], [0.0, 4.363, -5.904], [2.514, 0.002, -5.903], [6.295, 2.182, -5.905], [7.552, 0.002, -5.902], [5.035, -0.001, -5.906], [3.774, 2.182, -5.908], [3.776, 6.542, -4.36], [-0.001, 4.361, -4.362], [1.259, 2.183, -4.362], [2.515, 4.361, -4.362], [2.519, -0.001, -4.363], [5.036, 4.361, -4.36], [5.034, -0.001, -4.364], [3.776, 2.18, -4.366], [6.293, 2.182, -4.363], [5.033, 2.906, -3.851], [3.774, 5.088, -3.85], [6.293, 0.729, -3.85], [0.0, 2.906, -3.85], [-1.258, 5.089, -3.849], [1.26, 0.729, -3.852], [2.518, 2.906, -3.852], [1.257, 5.087, -3.848], [3.776, 0.728, -3.85], [5.036, 2.907, -2.313], [3.777, 5.088, -2.313], [6.294, 0.727, -2.313], [0.0, 2.907, -2.313], [-1.259, 5.088, -2.313], [1.259, 0.727, -2.313], [2.518, 2.907, -2.313], [1.259, 5.088, -2.313], [3.777, 0.727, -2.313], [-1.259, 3.634, -1.799], [-2.518, 5.814, -1.799], [0.0, 1.454, -1.799], [1.259, 3.634, -1.799], [0.0, 5.814, -1.799], [2.518, 1.454, -1.799], [3.777, 3.634, -1.799], [2.518, 5.814, -1.799], [5.036, 1.454, -1.799], [-1.259, 3.634, -0.257], [-2.518, 5.814, -0.257], [0.0, 1.454, -0.257], [1.259, 3.634, -0.257], [0.0, 5.814, -0.257], [2.518, 1.454, -0.257], [3.777, 3.634, -0.257], [2.518, 5.814, -0.257], [5.036, 1.454, -0.257], [0.0, 4.361, 0.257], [-1.259, 6.541, 0.257], [1.259, 2.18, 0.257], [2.518, 4.361, 0.257], [1.259, 6.541, 0.257], [3.777, 2.18, 0.257], [5.036, 4.361, 0.257], [0.0, 0.0, 0.257], [-1.259, 2.18, 0.257], [0.0, 4.361, 1.799], [-1.259, 6.541, 1.799], [1.259, 2.18, 1.799], [2.518, 4.361, 1.799], [1.259, 6.541, 1.799], [3.777, 2.18, 1.799], [5.036, 4.361, 1.799], [0.0, 0.0, 1.799], [-1.259, 2.18, 1.799], [1.259, 5.088, 2.313], [3.777, 0.727, 2.313], [2.518, 2.907, 2.313], [3.777, 5.088, 2.313], [6.294, 0.727, 2.313], [5.036, 2.907, 2.313], [-1.259, 5.088, 2.313], [1.259, 0.727, 2.313], [0.0, 2.907, 2.313], [1.26, 5.09, 3.85], [3.775, 0.727, 3.85], [2.518, 2.908, 3.851], [3.78, 5.092, 3.848], [6.296, 0.727, 3.848], [5.039, 2.909, 3.852], [-1.259, 5.09, 3.847], [1.26, 0.725, 3.849], [0.002, 2.907, 3.853], [1.26, 3.637, 4.362], [5.036, 1.452, 4.36], [-2.515, 5.815, 4.36], [2.516, 1.453, 4.365], [-1.255, 3.638, 4.361], [2.52, 5.815, 4.363], [0.003, 1.451, 4.363], [-0.0, 5.814, 4.367], [3.777, 3.638, 4.358], [5.039, 1.455, 5.903], [0.001, 1.454, 5.904], [2.516, 1.457, 5.909], [0.001, 5.815, 5.909], [-1.259, 3.636, 5.903], [2.521, 5.817, 5.904], [3.779, 3.634, 5.899], [1.26, 3.634, 5.905], [-2.518, 5.817, 5.902], [2.518, 0.002, 6.416], [-1.256, 2.182, 6.418], [5.037, 0.001, 6.418], [2.522, 4.362, 6.414], [3.78, 2.182, 6.418], [0.001, 0.003, 6.42], [5.035, 4.362, 6.416], [1.256, 2.181, 6.42], [0.001, 4.361, 6.419], [2.519, -0.0, 7.954], [5.036, 0.0, 7.957], [2.521, 4.364, 7.954], [-1.259, 2.183, 7.958], [5.036, 4.365, 7.954], [1.258, 2.183, 7.959], [0.002, -0.002, 7.957], [3.778, 2.184, 7.958], [0.0, 4.364, 7.959], [1.261, 5.087, 8.473], [3.779, 5.089, 8.469], [5.036, 2.913, 8.468], [3.776, 0.728, 8.466], [-1.26, 5.089, 8.475], [-0.001, 2.91, 8.471], [1.259, 0.726, 8.468], [6.298, 0.726, 8.469], [2.517, 2.91, 8.47], [3.777, 0.729, 10.009], [1.263, 5.092, 10.016], [5.037, 2.91, 10.009], [6.295, 0.728, 10.011], [3.776, 5.09, 10.012], [0.002, 2.91, 10.015], [-1.257, 5.088, 10.017], [1.261, 0.73, 10.013], [2.521, 2.913, 10.012], [0.002, 5.817, 10.509], [5.036, 1.456, 10.505], [3.78, 3.638, 10.512], [2.52, 1.458, 10.505], [-2.518, 5.816, 10.511], [2.521, 5.818, 10.517], [-0.0, 1.454, 10.509], [1.262, 3.638, 10.514], [-1.259, 3.634, 10.512], [0.005, 5.819, 11.877], [-2.528, 5.822, 11.884], [5.048, 1.452, 11.873], [3.786, 3.639, 11.882], [2.53, 5.81, 11.886], [1.248, 3.632, 11.885], [2.521, 1.452, 11.871], [-1.268, 3.63, 11.881], [-0.006, 1.451, 11.878], [1.2, 1.438, 15.157], [4.976, 1.437, 15.16], [3.086, 4.707, 15.157], [-0.687, 4.707, 15.157], [3.088, 2.527, 16.576], [-2.576, 5.797, 16.571], [-0.687, 2.527, 16.576], [1.2, 5.797, 16.576], [4.976, 3.615, 18.265], [1.199, 3.614, 18.269], [3.087, 0.344, 18.265], [6.864, 0.344, 18.265], [-0.692, 2.524, 19.807], [-2.58, 5.794, 19.806], [3.086, 2.524, 19.808], [1.197, 5.796, 19.807], [1.196, 1.434, 21.361], [-0.692, 4.705, 21.361], [4.973, 1.434, 21.363], [3.085, 4.705, 21.361], [-0.694, 2.523, 22.922], [-2.583, 5.794, 22.921], [3.081, 2.523, 22.921], [1.194, 5.793, 22.923], [6.86, 0.341, 24.476], [4.971, 3.612, 24.476], [3.082, 0.342, 24.477], [1.195, 3.612, 24.478], [-0.696, 2.521, 26.035], [-2.584, 5.79, 26.035], [3.082, 2.521, 26.037], [1.193, 5.791, 26.034]]}, "structure_relaxed_in_r2scan": {"lattice_angstrom": [[7.553, 0.0, 0.0], [-3.777, 6.541, 0.0], [-1.647, -0.238, 46.046]], "species": ["Te", "Te", "Te", "Te", "Rh", "Rh", "Rh", "Rh", "Te", "Te", "Te", "Te", "F", "F", "F", "F", "F", "F", "F", "F", "F", "C", "C", "C", "C", "C", "C", "C", "C", "C", "C", "C", "C", "C", "C", "C", "C", "C", "C", "C", "C", "C", "C", "C", "C", "C", "C", "C", "C", "C", "C", "C", "C", "C", "C", "C", "C", "C", "C", "C", "C", "C", "C", "C", "C", "C", "C", "C", "C", "C", "C", "C", "C", "C", "C", "C", "C", "C", "C", "C", "C", "C", "C", "C", "C", "C", "C", "C", "C", "C", "C", "C", "C", "C", "C", "C", "C", "C", "C", "C", "C", "C", "C", "C", "C", "C", "C", "C", "C", "C", "C", "C", "C", "C", "C", "C", "C", "C", "C", "C", "C", "C", "C", "C", "C", "C", "C", "C", "C", "C", "C", "C", "C", "C", "C", "C", "C", "C", "C", "C", "C", "C", "C", "C", "C", "C", "C", "C", "C", "C", "C", "C", "C", "C", "C", "C", "C", "C", "C", "C", "C", "C", "C", "C", "C", "C", "C", "C", "C", "C", "C", "C", "C", "C", "C", "C", "C", "C", "C", "C", "C", "C", "C", "C", "C", "C", "C", "C", "C", "C", "C", "C", "C", "C", "C", "C", "C", "C", "C", "C", "C", "C", "C", "C", "C", "C", "C", "C", "C", "C", "C", "C", "C", "C", "C", "C", "C", "C", "C", "F", "F", "F", "F", "F", "F", "F", "F", "F", "Te", "Te", "Te", "Te", "Rh", "Rh", "Rh", "Rh", "Te", "Te", "Te", "Te", "Rh", "Rh", "Rh", "Rh", "Te", "Te", "Te", "Te", "Rh", "Rh", "Rh", "Rh", "Te", "Te", "Te", "Te", "Rh", "Rh", "Rh", "Rh"], "cartesian_positions_angstrom": [[0.959, 4.943, -18.397], [2.847, 1.672, -18.398], [-2.817, 4.944, -18.4], [-0.928, 1.673, -18.398], [-0.92, 6.028, -16.803], [4.746, 2.758, -16.808], [0.969, 2.756, -16.803], [2.859, 6.029, -16.805], [0.971, 0.575, -15.364], [-0.918, 3.845, -15.367], [4.748, 0.578, -15.37], [2.861, 3.846, -15.369], [-1.254, 6.538, -11.889], [3.779, 6.537, -11.876], [3.78, 2.178, -11.892], [-2.514, 4.361, -11.89], [2.513, 4.364, -11.886], [0.004, 4.364, -11.888], [1.262, 2.18, -11.886], [6.295, 2.188, -11.89], [5.031, -0.009, -11.884], [2.52, -0.001, -10.529], [-3.774, 6.541, -10.518], [2.518, 4.359, -10.527], [3.78, 2.181, -10.531], [-2.516, 4.362, -10.529], [0.002, 4.36, -10.529], [1.26, 2.181, -10.527], [5.034, -0.0, -10.525], [6.296, 2.181, -10.53], [1.264, 0.728, -10.023], [3.777, 5.085, -10.025], [-1.256, 5.087, -10.027], [3.776, 0.728, -10.024], [5.037, 2.908, -10.026], [6.293, 0.727, -10.026], [2.52, 2.906, -10.024], [0.001, 2.908, -10.027], [1.26, 5.087, -10.027], [-1.258, 5.086, -8.481], [5.036, 2.907, -8.479], [3.776, 5.089, -8.479], [1.259, 0.728, -8.475], [3.777, 0.728, -8.477], [6.295, 0.727, -8.48], [0.0, 2.907, -8.48], [2.518, 2.907, -8.477], [1.26, 5.088, -8.48], [2.518, 1.454, -7.963], [5.038, 1.454, -7.965], [-1.258, 3.633, -7.965], [2.518, 5.815, -7.962], [3.778, 3.635, -7.967], [-0.0, 5.814, -7.965], [-2.516, 5.814, -7.968], [-0.001, 1.454, -7.964], [1.258, 3.634, -7.966], [2.516, 1.453, -6.421], [3.778, 3.634, -6.426], [-1.261, 3.633, -6.423], [-2.515, 5.817, -6.427], [5.037, 1.454, -6.424], [0.002, 5.814, -6.424], [0.003, 1.453, -6.423], [2.517, 5.814, -6.421], [1.261, 3.635, -6.425], [5.035, 4.364, -5.911], [1.259, 2.183, -5.908], [2.52, 4.36, -5.909], [-0.0, 4.36, -5.913], [2.521, -0.001, -5.909], [6.297, 2.179, -5.909], [7.554, -0.001, -5.91], [5.036, 0.001, -5.909], [3.777, 2.18, -5.912], [3.778, 6.542, -4.368], [0.0, 4.361, -4.372], [1.26, 2.181, -4.367], [2.518, 4.361, -4.368], [2.519, -0.0, -4.368], [5.036, 4.362, -4.37], [5.035, -0.0, -4.368], [3.778, 2.181, -4.371], [6.295, 2.181, -4.368], [5.036, 2.909, -3.854], [3.777, 5.088, -3.855], [6.295, 0.727, -3.855], [0.0, 2.909, -3.854], [-1.258, 5.087, -3.854], [1.261, 0.726, -3.853], [2.519, 2.908, -3.853], [1.259, 5.087, -3.854], [3.777, 0.728, -3.854], [5.036, 2.907, -2.313], [3.777, 5.088, -2.313], [6.294, 0.727, -2.313], [0.0, 2.907, -2.313], [-1.259, 5.088, -2.313], [1.259, 0.727, -2.313], [2.518, 2.907, -2.313], [1.259, 5.088, -2.313], [3.777, 0.727, -2.313], [-1.259, 3.634, -1.799], [-2.518, 5.814, -1.799], [0.0, 1.454, -1.799], [1.259, 3.634, -1.799], [0.0, 5.814, -1.799], [2.518, 1.454, -1.799], [3.777, 3.634, -1.799], [2.518, 5.814, -1.799], [5.036, 1.454, -1.799], [-1.259, 3.634, -0.257], [-2.518, 5.814, -0.257], [0.0, 1.454, -0.257], [1.259, 3.634, -0.257], [0.0, 5.814, -0.257], [2.518, 1.454, -0.257], [3.777, 3.634, -0.257], [2.518, 5.814, -0.257], [5.036, 1.454, -0.257], [0.0, 4.361, 0.257], [-1.259, 6.541, 0.257], [1.259, 2.18, 0.257], [2.518, 4.361, 0.257], [1.259, 6.541, 0.257], [3.777, 2.18, 0.257], [5.036, 4.361, 0.257], [0.0, 0.0, 0.257], [-1.259, 2.18, 0.257], [0.0, 4.361, 1.799], [-1.259, 6.541, 1.799], [1.259, 2.18, 1.799], [2.518, 4.361, 1.799], [1.259, 6.541, 1.799], [3.777, 2.18, 1.799], [5.036, 4.361, 1.799], [0.0, 0.0, 1.799], [-1.259, 2.18, 1.799], [1.259, 5.088, 2.313], [3.777, 0.727, 2.313], [2.518, 2.907, 2.313], [3.777, 5.088, 2.313], [6.294, 0.727, 2.313], [5.036, 2.907, 2.313], [-1.259, 5.088, 2.313], [1.259, 0.727, 2.313], [0.0, 2.907, 2.313], [1.258, 5.087, 3.854], [3.774, 0.727, 3.854], [2.516, 2.906, 3.854], [3.777, 5.088, 3.853], [6.294, 0.726, 3.854], [5.036, 2.906, 3.852], [-1.26, 5.086, 3.854], [1.26, 0.726, 3.853], [0.0, 2.907, 3.853], [1.258, 3.634, 4.366], [5.034, 1.454, 4.366], [-2.518, 5.814, 4.367], [2.517, 1.453, 4.37], [-1.259, 3.633, 4.369], [2.517, 5.814, 4.367], [0.001, 1.453, 4.367], [-0.001, 5.815, 4.369], [3.777, 3.633, 4.368], [5.034, 1.453, 5.906], [-0.002, 1.455, 5.908], [2.518, 1.453, 5.911], [-0.0, 5.816, 5.91], [-1.259, 3.631, 5.911], [2.518, 5.812, 5.908], [3.777, 3.634, 5.91], [1.258, 3.632, 5.907], [-2.52, 5.812, 5.908], [2.515, -0.001, 6.42], [-1.261, 2.178, 6.424], [5.037, -0.0, 6.422], [2.516, 4.358, 6.421], [3.776, 2.181, 6.422], [-0.001, 0.001, 6.42], [5.036, 4.359, 6.422], [1.258, 2.179, 6.424], [-0.001, 4.361, 6.42], [2.518, -0.001, 7.961], [5.035, -0.002, 7.964], [2.517, 4.36, 7.962], [-1.259, 2.181, 7.964], [5.036, 4.361, 7.962], [1.259, 2.178, 7.965], [-0.001, -0.001, 7.961], [3.775, 2.18, 7.963], [-0.0, 4.361, 7.962], [1.258, 5.086, 8.478], [3.776, 5.087, 8.477], [5.034, 2.908, 8.478], [3.776, 0.727, 8.476], [-1.258, 5.088, 8.478], [0.0, 2.908, 8.476], [1.259, 0.724, 8.479], [6.294, 0.726, 8.477], [2.517, 2.907, 8.48], [3.78, 0.725, 10.021], [1.258, 5.089, 10.024], [5.033, 2.908, 10.024], [6.291, 0.723, 10.022], [3.779, 5.086, 10.024], [0.0, 2.906, 10.022], [-1.262, 5.086, 10.026], [1.256, 0.725, 10.025], [2.518, 2.907, 10.026], [-0.002, 5.814, 10.528], [5.036, 1.454, 10.528], [3.776, 3.633, 10.531], [2.519, 1.451, 10.521], [-2.519, 5.815, 10.532], [2.519, 5.812, 10.526], [-0.005, 1.452, 10.525], [1.258, 3.635, 10.528], [-1.258, 3.631, 10.526], [-0.004, 5.808, 11.888], [-2.522, 5.81, 11.892], [5.037, 1.458, 11.89], [3.776, 3.63, 11.892], [2.524, 5.817, 11.885], [1.263, 3.638, 11.888], [2.523, 1.456, 11.883], [-1.259, 3.63, 11.887], [-0.014, 1.445, 11.886], [1.193, 1.44, 15.288], [4.969, 1.44, 15.292], [3.081, 4.71, 15.288], [-0.695, 4.711, 15.289], [3.082, 2.53, 16.725], [-2.582, 5.8, 16.723], [-0.692, 2.53, 16.724], [1.195, 5.798, 16.725], [4.981, 3.614, 18.313], [1.204, 3.614, 18.315], [3.092, 0.343, 18.312], [6.869, 0.343, 18.313], [-0.682, 2.522, 19.856], [-2.569, 5.792, 19.856], [3.096, 2.521, 19.856], [1.207, 5.793, 19.856], [1.202, 1.434, 21.427], [-0.686, 4.705, 21.428], [4.979, 1.434, 21.427], [3.09, 4.705, 21.426], [-0.686, 2.524, 22.978], [-2.575, 5.795, 22.977], [3.09, 2.525, 22.976], [1.203, 5.794, 22.977], [6.867, 0.344, 24.53], [4.979, 3.614, 24.529], [3.091, 0.344, 24.528], [1.202, 3.614, 24.53], [-0.691, 2.527, 26.101], [-2.579, 5.798, 26.1], [3.085, 2.526, 26.1], [1.196, 5.798, 26.1]]}}], "notes_on_the_results": {"notes": ["the search could add or remove atoms at the chemical potentials given, as if from a reservoir, and the interface energy includes what that gained; had the two crystals been their only source, with pure elements left over, the same cells would give −5.83 J/m², or less if those elements reacted in turn"]}, "run_times": ["structure search with the learned potential PET-MAD, 2 runs (201 to 260 atoms): 1,769 to 1,913 s each on 16 vCPUs (AMD EPYC).", "r²SCAN relaxation in our DFT code, 2 runs (201 to 260 atoms): 242 to 342 s each on 16 vCPUs (AMD EPYC).", "r²SCAN single point in our DFT code, 2 runs (201 to 260 atoms): 943 to 2,184 s each on 16 vCPUs (AMD EPYC, Intel Xeon)."]}